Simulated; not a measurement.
{"formula": "BiNb6Te8", "space_group": "P-3", "property": "band gap", "method": {"name": "HSE06, without phonons or spin–orbit coupling", "program": "dft", "known_error": "In our tests HSE06 left no gap in two magnets that are measured to have one of about 1 eV or more."}, "notes": ["The calculation keeps the crystal's symmetry, so it could miss a gap that needs orbitals or charges to order, or atoms to pair."], "caution": "The crystal's structure or ground state is in some doubt; see the notes after the results.", "values": {"band_gap_eV": 0.0, "sizes_of_the_largest_moments_within_atomic_spheres_μB": {"Bi": 0.43}}, "structure": {"cell": {"a": 10.79, "c": 3.647}, "sites": [["Bi", "1a", 0, 0, 0], ["Nb", "6g", 0.1005, 0.487, 0.2495], ["Te", "2d", "1/3", "2/3", 0.7497], ["Te", "6g", 0.0635, 0.7283, 0.249]], "relaxed_in": "r²SCAN", "starting_structure": "a calculated one from the Materials Project"}, "ground_state": {"method": "r²SCAN", "program": "dft", "energy_above_hull_meV_per_atom": 80, "band_gap_eV": 0.0, "band_gap_with_spin_orbit_eV": 0.0, "magnetic_order": "antiferromagnetic"}, "notes_on_the_results": {"notes": ["The remaining notes are on the crystal's structure and ground state.", "DFT often gives a metal weak moments that the real one lacks, so this one's may not be real.", "Spin–orbit coupling takes the ground state's density of states at the Fermi level from 0.43 to 0.67 per eV per atom. So large a change may come from a sharp peak, and is then unreliable.", "The moments vanish in a run with spin–orbit coupling, so the magnetic order that is given may exist only without it."]}, "run_times": {"this_property": ["HSE06 single point with band energies (30 atoms, 12 k-points, bands at 9 k-points, spin-polarised): 2.0 min on 32 vCPUs (AMD EPYC).", "PBEsol+U single point, 5 runs (30 atoms, 9 k-points, spin-polarised): 21 to 31 s each on 4 vCPUs, summing to 2.2 min.", "PBEsol+U search for the lowest filling of the orbitals (30 atoms, 9 k-points, spin-polarised, light settings): 3.9 min on 16 vCPUs (AMD EPYC).", "HSE06 single point (30 atoms, 12 k-points, spin-polarised): 50 s on 16 vCPUs (AMD EPYC).", "Together these used 2.5 vCPU-hours."]}}